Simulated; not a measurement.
{"formula": "Ca3Mg2Ni2As4", "space_group": "P-3m1", "property": "magnetic ordering temperature, exchange couplings and magnons", "method": {"name": "r²SCAN linear response, with a classical Monte Carlo", "program": "The DFT code and UppASD 6.0.2"}, "notes": ["The spins are turned slightly, with all the electrons free to relax, and the energy is mapped on E = −Σ J e·e over pairs of unit vectors, so a positive J favours parallel spins.", "The Curie–Weiss temperature is much rougher than an ordering temperature, and can have the wrong sign where couplings compete.", "A coupling's neighbours are the number of such pairs that an atom of its first site has, on average."], "caution": "Some of these results are doubtful; see the notes after them.", "structure": {"cell": {"a": 4.139, "c": 15.462}, "sites": [["Ca", "1a", 0, 0, 0], ["Ca", "2c", 0, 0, 0.2628], ["Mg", "2d", "1/3", "2/3", 0.4389], ["Ni", "2d", "1/3", "2/3", 0.8684], ["As", "2d", "1/3", "2/3", 0.1316], ["As", "2d", "1/3", "2/3", 0.6184]], "relaxed_in": "r²SCAN", "starting_structure": "a calculated one from the Alexandria database"}, "values": {"curie_temperature_K": 40, "mean_field_temperature_K": 84, "curie_weiss_temperature_K": 84, "model_keeps_the_order": true, "magnon_bandwidth_meV": 201, "mean_spins_with_what_they_induce_μB": {"Ni": 0.34}, "chief_couplings": [{"pair": "Ni–Ni", "distance_Å": 4.14, "neighbours": 6, "J_meV": 2.51}, {"pair": "Ni–Ni", "distance_Å": 4.72, "neighbours": 3, "J_meV": 0.99}, {"pair": "Ni–Ni", "distance_Å": 6.28, "neighbours": 3, "J_meV": 0.61}, {"pair": "Ni–Ni", "distance_Å": 7.17, "neighbours": 6, "J_meV": -0.1}, {"pair": "Ni–Ni", "distance_Å": 7.52, "neighbours": 6, "J_meV": 0.35}, {"pair": "Ni–Ni", "distance_Å": 8.28, "neighbours": 6, "J_meV": 0.52}, {"pair": "Ni–Ni", "distance_Å": 12.42, "neighbours": 6, "J_meV": -0.26}]}, "ground_state": {"method": "r²SCAN", "program": "dft", "energy_above_hull_meV_per_atom": 45, "magnetic_order": "ferromagnetic", "kind_of_order_is_decided_in_this_method": false}, "notes_on_the_results": {"notes": ["In this calculation it is a metal.", "All of one atom's couplings add up to: Ni +21.8 meV. The model fades them out between 12 and 24 Å, and each sum is of the faded ones, though the chief couplings are given whole.", "In the model this order is stable against every small turn, so no spiral, canting or other order lies lower. But the DFT code, with all the couplings that its k-mesh gives and none faded out, warned that the order is unstable. So it is doubtful that the order holds, though the model keeps it.", "In one direction its order has next to no stiffness, since its layers or chains are hardly coupled or since couplings cancel, and a lone layer or chain of such spins never quite orders. So the Monte Carlo's figure is only an estimate: the temperature at which the order spreads across the finite sample that was simulated, or across one of its layers. Whether and where the real crystal orders would depend on its anisotropy and on quantum fluctuations, which are left out.", "The magnons are from linear spin-wave theory without anisotropy, and the stiffness D of ħω = Dq² is 52 meV Å², the geometric mean of three principal values that run from 7.5 to 140. That is an exchange stiffness A of 0.06 pJ/m. But the long waves depend too much on distant couplings for that to be given as a value. The higher magnons would be broadened by the electrons' spin flips. The model holds these small moments at a fixed size, so its magnons may be far off.", "The response is on a k-mesh of 576 points, with a smearing of 0.1 eV.", "Moments this small change their size as they turn, which the model leaves out, so the temperatures may be wrong by a factor of two or more.", "A metal's distant couplings converge slowly. In our test on 142 metals of up to 16 atoms, by the force theorem, a k-mesh 1.5 times as fine, with the couplings faded out by 36 Å, changed the mean-field temperature by a median 1%. It changed those stiffnesses and magnon speeds that we would give as values by a median 3%, and one in ten by over 14%, and it reversed the order's stability against small turns in 9 of the metals.", "The remaining notes are on the crystal's structure and ground state.", "The magnetic order is undecided, since the lowest states are too close to rank with confidence. DFT often gives a metal weak moments that the real one lacks, so this one's may not be real."]}, "run_times": {"this_property": ["r²SCAN single point (11 atoms, 98 k-points, spin-polarised, light settings): 12 s on 4 vCPUs (AMD EPYC).", "r²SCAN single point with exchange couplings (11 atoms, 576 k-points, spin-polarised): 5.8 min on 16 vCPUs (Intel Xeon).", "UppASD, classical Heisenberg Monte Carlo temperature scan with the model's ground state and spin waves (2 spins and 524 couplings per cell, supercells of some thousands of spins): 14 min on 2 vCPUs (Intel Xeon).", "Together these used 2.0 vCPU-hours."]}}